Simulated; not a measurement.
{"formula": "Zr3Au", "space_group": "Pm-3n", "property": "formation and cohesive energy", "units": {"formation energy": "eV per atom", "cohesive energy": "eV per atom"}, "notes": ["The measured volume is a single paper's, mostly at room temperature, and other papers' can differ from it by 1 or 2%.", "These energies are for 0 K, without zero-point motion, and without spin–orbit coupling unless their method names it.", "The starting structure is a measured one from the Crystallography Open Database, with 8 atoms in the primitive cell.", "A method without structure_from relaxed the crystal itself. Its time sums all of its runs on this crystal, with any search of magnetic orders. A method with structure_from starts from that ground state, whose runs its time leaves out, and so does one with relaxed_again_from, which then relaxes the crystal by its own method. Runs on elements and free atoms, which many crystals share, are mostly left out too. Machines differ, so like runs' times can differ severalfold. K-points are counted before symmetry."], "notes_on_several_methods": [{"methods": ["r²SCAN", "r²SCAN, corrected for spin–orbit coupling"], "note": "Its formation energy is from ω-Zr (space group P6/mmm, lower in r²SCAN than its usual form) and fcc Au (space group Fm-3m)."}], "calculated": {"learned potentials": [{"method": "MACE-MPA-0 (a learned potential that was trained on PBE), at its own relaxed structure and not DFT's", "program": "UPET 0.3.1; MACE 0.3.16; ASE 3.30", "values": {"formation energy": -0.351}, "vCPU_hours": 0.17, "longest_run": "The learned potentials MACE-MPA-0, PET-MAD, PET-OMat and PET-OMATPES, relaxation in each (1 atom): 28 s on 4 vCPUs (AMD EPYC)", "time_is_shared_with": ["PET-MAD", "PET-OMATPES", "PET-OMat"]}, {"method": "PET-MAD (a learned potential that was trained on r²SCAN), at its own relaxed structure and not DFT's", "program": "UPET 0.3.1; MACE 0.3.16; ASE 3.30", "values": {"formation energy": -0.37}, "vCPU_hours": 0.17, "longest_run": "The learned potentials MACE-MPA-0, PET-MAD, PET-OMat and PET-OMATPES, relaxation in each (1 atom): 28 s on 4 vCPUs (AMD EPYC)", "time_is_shared_with": ["PET-OMATPES", "PET-OMat", "MACE-MPA-0"]}, {"method": "PET-OMat (a learned potential that was trained on PBE), at its own relaxed structure and not DFT's", "program": "UPET 0.3.1; MACE 0.3.16; ASE 3.30", "values": {"formation energy": -0.36}, "vCPU_hours": 0.17, "longest_run": "The learned potentials MACE-MPA-0, PET-MAD, PET-OMat and PET-OMATPES, relaxation in each (1 atom): 28 s on 4 vCPUs (AMD EPYC)", "time_is_shared_with": ["PET-MAD", "PET-OMATPES", "MACE-MPA-0"]}, {"method": "PET-OMATPES (a learned potential that was trained on r²SCAN), at its own relaxed structure and not DFT's", "program": "UPET 0.3.1; MACE 0.3.16; ASE 3.30", "values": {"formation energy": -0.387}, "vCPU_hours": 0.17, "longest_run": "The learned potentials MACE-MPA-0, PET-MAD, PET-OMat and PET-OMATPES, relaxation in each (1 atom): 28 s on 4 vCPUs (AMD EPYC)", "time_is_shared_with": ["PET-MAD", "PET-OMat", "MACE-MPA-0"]}], "the local density approximation": [{"method": "LDA", "program": "our DFT code", "notes": ["Its PAW files were made for PBE, and in tests two programs' LDA formation energies typically differed by 0.01 eV per atom, and by 0.02 in oxides."], "values": {"formation energy": -0.414}, "volume_above_measured_percent": -4.6, "vCPU_hours": 0.49, "longest_run": "Our DFT code, LDA single point (16 atoms, 128 k-points, spin-polarised, light settings): 73 s on 4 vCPUs (Intel Xeon)"}], "GGAs": [{"method": "BLYP", "program": "our DFT code", "values": {"formation energy": -0.365}, "volume_above_measured_percent": 6.4, "vCPU_hours": 0.39, "longest_run": "Our DFT code, BLYP single point (16 atoms, 128 k-points, spin-polarised, light settings): 63 s on 4 vCPUs (Intel Xeon)"}, {"method": "PBE", "program": "VASP 6.6.1", "values": {"formation energy": -0.359}, "volume_above_measured_percent": 2.0}, {"method": "PBE", "program": "our DFT code", "values": {"formation energy": -0.364}, "volume_above_measured_percent": 2.0, "vCPU_hours": 0.34, "longest_run": "Our DFT code, PBE single point (16 atoms, 128 k-points, spin-polarised, light settings): 37 s on 4 vCPUs (AMD EPYC)"}, {"method": "PBEsol", "program": "our DFT code", "values": {"formation energy": -0.399}, "volume_above_measured_percent": -2.1, "vCPU_hours": 0.35, "longest_run": "Our DFT code, PBEsol single point (16 atoms, 128 k-points, spin-polarised, light settings): 76 s on 4 vCPUs (Intel Xeon)"}, {"method": "PBEsol", "program": "VASP 6.6.1", "values": {"formation energy": -0.394}, "volume_above_measured_percent": -2.1}, {"method": "revPBE", "program": "our DFT code", "values": {"formation energy": -0.349}, "volume_above_measured_percent": 3.6, "vCPU_hours": 0.34, "longest_run": "Our DFT code, revPBE single point (16 atoms, 128 k-points, spin-polarised, light settings): 50 s on 4 vCPUs (Intel Xeon)"}, {"method": "RPBE", "program": "our DFT code", "values": {"formation energy": -0.343}, "volume_above_measured_percent": 4.3, "vCPU_hours": 0.46, "longest_run": "Our DFT code, RPBE single point (16 atoms, 128 k-points, spin-polarised, light settings): 81 s on 4 vCPUs (Intel Xeon)"}], "GGAs with dispersion forces": [{"method": "BEEF-vdW", "program": "VASP 6.6.1", "values": {"formation energy": -0.301}, "volume_above_measured_percent": 3.0}, {"method": "optB86b-vdW", "program": "VASP 6.6.1", "values": {"formation energy": -0.38}, "volume_above_measured_percent": -0.4}, {"method": "optB88-vdW", "program": "VASP 6.6.1", "values": {"formation energy": -0.378}, "volume_above_measured_percent": 1.1}, {"method": "PBE+D3", "program": "our DFT code", "values": {"formation energy": -0.386}, "volume_above_measured_percent": -1.9, "vCPU_hours": 0.31, "longest_run": "Our DFT code, PBE+D3 single point (16 atoms, 128 k-points, spin-polarised, light settings): 26 s on 4 vCPUs (AMD EPYC)"}, {"method": "rev-vdW-DF2", "program": "VASP 6.6.1", "values": {"formation energy": -0.38}, "volume_above_measured_percent": -0.2}, {"method": "revPBE+D3", "program": "our DFT code", "values": {"formation energy": -0.387}, "volume_above_measured_percent": -3.5, "vCPU_hours": 0.37, "longest_run": "Our DFT code, revPBE+D3 single point (16 atoms, 128 k-points, spin-polarised, light settings): 54 s on 4 vCPUs (Intel Xeon)"}, {"method": "rVV10", "program": "VASP 6.6.1", "values": {"formation energy": -0.323}, "volume_above_measured_percent": 4.1}, {"method": "vdW-DF-cx", "program": "VASP 6.6.1", "values": {"formation energy": -0.388}, "volume_above_measured_percent": -1.7}, {"method": "vdW-DF2", "program": "VASP 6.6.1", "values": {"formation energy": -0.299}, "volume_above_measured_percent": 9.2}, {"method": "vdW-DF3-opt2", "program": "VASP 6.6.1", "values": {"formation energy": -0.383}, "volume_above_measured_percent": -0.5}, {"method": "BEEF-vdW, with its ensemble's spread", "program": "VASP 6.6.1", "relaxed_again_from": "r²SCAN", "uncertainty_of_the_calculation": {"formation energy": 0.12}, "values": {"formation energy": -0.301}}], "meta-GGAs": [{"method": "LAK", "program": "VASP 6.6.1", "values": {"formation energy": -0.284}, "volume_above_measured_percent": 6.0}, {"method": "MS2", "program": "VASP 6.6.1", "values": {"formation energy": -0.385}, "volume_above_measured_percent": -0.4}, {"method": "revTPSS", "program": "VASP 6.6.1", "notes": ["In our tests this functional took one or more elements, which it isn't run on, to energies that seem too low by over 0.1 eV per atom. A compound could do the same."], "values": {"formation energy": -0.356}, "volume_above_measured_percent": -0.9}, {"method": "r²SCAN", "program": "our DFT code", "values": {"formation energy": -0.375, "cohesive energy": 5.5}, "volume_above_measured_percent": 1.2, "vCPU_hours": 0.66, "longest_run": "Our DFT code, r²SCAN single point (16 atoms, 128 k-points, spin-polarised, light settings): 95 s on 4 vCPUs (Intel Xeon Platinum 8488C)"}, {"method": "r²SCAN", "program": "VASP 6.6.1", "values": {"formation energy": -0.368, "cohesive energy": 5.47}, "volume_above_measured_percent": 1.1}, {"method": "r²SCAN", "program": "ABINIT 10.8.3", "values": {"formation energy": -0.372}, "volume_above_measured_percent": 1.1}, {"method": "r²SCAN+D3", "program": "our DFT code", "values": {"formation energy": -0.383}, "volume_above_measured_percent": -0.5, "vCPU_hours": 0.54, "longest_run": "Our DFT code, r²SCAN+D3 single point (16 atoms, 128 k-points, spin-polarised, light settings): 75 s on 4 vCPUs (Intel Xeon)"}, {"method": "r²SCAN+D4", "program": "our DFT code", "values": {"formation energy": -0.369}, "volume_above_measured_percent": 0.7, "vCPU_hours": 0.53, "longest_run": "Our DFT code, r²SCAN+D4 single point (16 atoms, 128 k-points, spin-polarised, light settings): 44 s on 4 vCPUs (AMD EPYC)"}, {"method": "r²SCAN+rVV10", "program": "our DFT code", "notes": ["Its formation energy is from ω-Zr (space group P6/mmm, lower in r²SCAN+rVV10 than its usual form) and fcc Au (space group Fm-3m)."], "values": {"formation energy": -0.377, "cohesive energy": 5.82}, "volume_above_measured_percent": 0.1, "vCPU_hours": 0.6, "longest_run": "Our DFT code, r²SCAN+rVV10 single point (8 atoms, 256 k-points, spin-polarised, light settings): 41 s on 4 vCPUs (Intel Xeon)"}, {"method": "r²SCAN-L", "program": "VASP 6.6.1", "notes": ["In our tests this functional took one or more elements, which it isn't run on, to energies that seem too low by over 0.1 eV per atom. A compound could do the same."], "values": {"formation energy": -0.309}, "volume_above_measured_percent": 2.1}, {"method": "SCAN", "program": "VASP 6.6.1", "values": {"formation energy": -0.535}, "volume_above_measured_percent": -0.2}, {"method": "r²SCAN+rVV10, corrected for spin–orbit coupling", "program": "our DFT code", "structure_from": "r²SCAN+rVV10", "spin_orbit_shift_from": {"formation energy": "r²SCAN+rVV10+SOC in our DFT code", "cohesive energy": "r²SCAN+rVV10+SOC in our DFT code"}, "notes": ["Its formation energy is from ω-Zr (space group P6/mmm, lower in r²SCAN+rVV10 than its usual form) and fcc Au (space group Fm-3m)."], "values": {"formation energy": -0.407}, "vCPU_hours": 0.036, "longest_run": "Our DFT code, r²SCAN+rVV10+SOC single point with density of states (8 atoms, 108 k-points, 864-point k-mesh for the density of states): 8 s on 16 vCPUs (AMD EPYC)"}, {"method": "r²SCAN, corrected for spin–orbit coupling", "program": "our DFT code", "structure_from": "r²SCAN", "spin_orbit_shift_from": {"formation energy": "r²SCAN+SOC in our DFT code", "cohesive energy": "r²SCAN+SOC in our DFT code"}, "values": {"formation energy": -0.406}, "vCPU_hours": 0.026, "longest_run": "Our DFT code, r²SCAN+SOC single point with density of states (8 atoms, 108 k-points, 864-point k-mesh for the density of states): 23 s on 4 vCPUs (AMD EPYC 9R45)"}], "hybrid functionals": [{"method": "B3LYP", "program": "our DFT code", "values": {"formation energy": -0.35}, "volume_above_measured_percent": 4.4, "vCPU_hours": 2.7, "longest_run": "Our DFT code, B3LYP relaxation (8 atoms, 5×5×5 k-mesh, 5 steps): 7.7 min on 16 vCPUs (Intel Xeon)"}, {"method": "HSE06", "program": "our DFT code", "values": {"formation energy": -0.351}, "volume_above_measured_percent": 0.9, "vCPU_hours": 1.0, "longest_run": "Our DFT code, r²SCAN single point (16 atoms, 128 k-points, spin-polarised, light settings): 95 s on 4 vCPUs (Intel Xeon Platinum 8488C)"}, {"method": "HSE06", "program": "VASP 6.6.1", "values": {"formation energy": -0.345}, "volume_above_measured_percent": 1.3}, {"method": "HSE06+D3", "program": "our DFT code", "values": {"formation energy": -0.38}, "volume_above_measured_percent": -4.4, "vCPU_hours": 1.1, "longest_run": "Our DFT code, HSE06+D3 relaxation (8 atoms, 5×5×5 k-mesh, 5 steps): 1.8 min on 16 vCPUs (AMD EPYC)"}, {"method": "HSEsol", "program": "our DFT code", "values": {"formation energy": -0.368}, "volume_above_measured_percent": -1.7, "vCPU_hours": 1.4, "longest_run": "Our DFT code, HSEsol relaxation (8 atoms, 5×5×5 k-mesh, 5 steps): 2.6 min on 16 vCPUs (Intel Xeon)"}, {"method": "PBE0", "program": "our DFT code", "values": {"formation energy": -0.34}, "volume_above_measured_percent": 0.9, "vCPU_hours": 1.0, "longest_run": "Our DFT code, r²SCAN single point (16 atoms, 128 k-points, spin-polarised, light settings): 95 s on 4 vCPUs (Intel Xeon Platinum 8488C)"}, {"method": "r²SCAN0", "program": "our DFT code", "values": {"formation energy": -0.358}, "volume_above_measured_percent": 0.7, "vCPU_hours": 1.1, "longest_run": "Our DFT code, r²SCAN0 relaxation (8 atoms, 5×5×5 k-mesh, 4 steps): 1.7 min on 16 vCPUs (AMD EPYC)"}, {"method": "r²SCANh", "program": "our DFT code", "values": {"formation energy": -0.369}, "volume_above_measured_percent": 1.1, "vCPU_hours": 1.5, "longest_run": "Our DFT code, r²SCANh relaxation (8 atoms, 5×5×5 k-mesh, 4 steps): 3.2 min on 16 vCPUs (AMD EPYC)"}, {"method": "HSE06, corrected for spin–orbit coupling", "program": "our DFT code", "structure_from": "HSE06", "spin_orbit_shift_from": {"formation energy": "r²SCAN+SOC in our DFT code"}, "values": {"formation energy": -0.382}, "vCPU_hours": 0.031, "longest_run": "Our DFT code, r²SCAN+SOC single point with density of states (8 atoms, 108 k-points, 864-point k-mesh for the density of states): 7 s on 16 vCPUs (AMD EPYC)"}], "the RPA": [{"method": "RPA", "program": "VASP 6.6.1", "structure_from": "r²SCAN", "qualified_as": {"formation energy": "from hcp Zr"}, "uncertainty_of_the_calculation": {"formation energy": 0.03, "cohesive energy": 0.2}, "notes": ["The RPA's orbitals, r²SCAN's and not PBEsol's, were chosen here partly because they matched measured energies and volumes slightly better, in tests that may have included this crystal."], "values": {"formation energy": -0.32, "cohesive energy": 5.6}}]}, "without_a_value": [{"methods": ["AM05 in VASP"], "why": "It ran, and gave no value of this that we count. Its report says: Elemental Zr couldn't be calculated in AM05, so there is no formation energy."}, {"methods": ["OFR2 in VASP"], "why": "It gave no result. The electrons did not reach self-consistency."}, {"methods": ["AFQMC on cohesion, on r²SCAN in our DFT code"], "why": "Our set-up doesn't run it: As it's set up here, AFQMC walks closed shells at one k-point, so it takes only an insulator without moments, and this crystal isn't one."}, {"methods": ["diffusion Monte Carlo on cohesion, on r²SCAN in our DFT code"], "why": "Our set-up doesn't run it: As it's set up here, diffusion Monte Carlo takes only an insulator without moments, and this crystal isn't one."}]}